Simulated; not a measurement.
{"formula": "Sn3S", "space_group": "Pmm2", "property": "relaxed structure and formation energy", "method": {"name": "r²SCAN+rVV10", "program": "dft", "known_error": "On compounds with a large volume per atom in our tests, it missed measured formation enthalpies by 0.06 eV per atom and volumes by 1.7% on average. Its competing phases and elements may have used one too. Put on one zero, their energies agreed within 0.13 meV per atom in nine of ten, but about one magnetic run in fifty ended in another state."}, "notes": ["A learned potential took the relaxation's first steps, and DFT finished it. No distortion of lower symmetry was looked for, except any that an order of spins or orbitals brings, so the crystal may be unstable against one.", "The values with spin–orbit coupling rest on a further run, with no atom moved. All the others leave it out.", "The hull is built from a list of measured and predicted phases of these elements, in the same method. Most of those were relaxed by a learned potential and then loosely by DFT, which in a few left the potential's cell as it was.", "The states at the Fermi level are averaged over about 0.1 eV.", "A label such as Sn1 counts that element's sites, in the structure's order.", "The formation energy is relative to grey Sn and orthorhombic S₈.", "Our list of phases has no other structure of this formula, so none was compared."], "structure": {"cell": {"a": 4.168, "b": 5.879, "c": 4.324}, "sites": [["Sn", "1a", 0, 0, 0], ["Sn", "1b", 0, 0.5, 0.111], ["Sn", "1c", 0.5, 0, 0.5132], ["S", "1d", 0.5, 0.5, 0.4954]], "relaxed_in": "r²SCAN+rVV10", "before_relaxation": {"source": "a calculated one from the Alexandria database", "space_group": "Pmm2", "cell": {"a": 4.249, "b": 5.905, "c": 4.393}, "sites": [["Sn", "1a", 0, 0, 0], ["Sn", "1b", 0, 0.5, 0.1318], ["Sn", "1c", 0.5, 0, 0.5171], ["S", "1d", 0.5, 0.5, 0.5077]]}}, "values": {"formation_energy_eV_per_atom": -0.154, "energy_above_hull_meV_per_atom": 107, "cohesive_energy_eV_per_atom": 3.52, "band_gap_eV": 0.0, "states_at_fermi_level_per_eV_per_atom": 0.34, "unenhanced_sommerfeld_coefficient_mJ_per_K2_per_mol_of_atoms": 0.8, "density_g_per_cm3": 6.08, "volume_Å3_per_atom": 26.49, "magnetic_order": "none", "formation_energy_with_spin_orbit_eV_per_atom": -0.149, "band_gap_with_spin_orbit_eV": 0.0, "states_at_fermi_level_with_spin_orbit_per_eV_per_atom": 0.34, "dimensions_of_bonding": 3, "is_polar": true, "nearest_neighbours_Å": {"Sn–S": 2.67, "Sn–Sn": 2.96}, "neighbours": {"Sn1": "6 Sn (2 at 2.96, 2 at 2.98 and 2 at 3.04 Å) [octahedron, angles 83 to 97°]", "Sn2": "2 S at 2.67 Å (103° apart) and 2 Sn at 2.98 Å [2 more S at 3.38 Å]", "Sn3": "2 S at 2.94 Å and 4 Sn (2 at 2.96 and 2 at 3.04 Å)", "S": "4 Sn (2 at 2.67 and 2 at 2.94 Å)"}, "lowest_mixture_of_other_formulas": [{"formula": "SnS", "space_group": "Pnma", "share_of_atoms": 0.5, "formation_energy_eV_per_atom": -0.522, "structure_is_from": "the Materials Project"}, {"formula": "Sn", "share_of_atoms": 0.5}], "energy_above_that_mixture_meV_per_atom": 107}, "notes_on_the_results": {"notes": ["No moments survive from a start with parallel spins."]}, "run_times": {"relaxation_and_ground_state": ["The learned potential PET-MAD, first guess at the structure, which DFT may not use (4 atoms): 9 s on 4 vCPUs (Intel Xeon).", "r²SCAN+rVV10 single point, 3 runs (4 atoms): from 10 s (288 k-points, light settings) to 14 s (90 k-points, spin-polarised) on 4 vCPUs (AMD EPYC), summing to 37 s.", "r²SCAN+rVV10 relaxation (4 atoms, 350 k-points, 6 steps): 14 s on 4 vCPUs (AMD EPYC).", "r²SCAN+rVV10 relaxation (4 atoms, 1,936 k-points, 7 steps): 19 s on 16 vCPUs (AMD EPYC).", "r²SCAN+rVV10 single point with band energies (4 atoms, 420 k-points, bands at 354 k-points): 8 s on 16 vCPUs (AMD EPYC).", "r²SCAN+rVV10 single point with density of states (4 atoms, 1,372 k-points): 8 s on 16 vCPUs (AMD EPYC).", "r²SCAN+rVV10+SOC single point with density of states (4 atoms, 1,372 k-points): 27 s on 16 vCPUs (AMD EPYC).", "Together these used 21 vCPU-minutes."]}}